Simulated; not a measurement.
{"formula": "SrIrPd2Ga4", "space_group": "R-3m", "property": "optical response and colour of a metal", "method": {"name": "r²SCAN", "program": "dft", "known_error": "In our tests on 21 metals, its reflectance near 633 nm missed the measured one by 4 percentage points in the median, but by 19 to 28 in copper, TiN and AuAl₂, and in an earlier test by 38 in VN."}, "notes": ["The spectrum is that of independent particles, without local fields or spin–orbit coupling. The free electrons' damping isn't calculated, but taken as 0.1 eV. The transitions between bands are smeared by 0.1 eV, and their lifetimes, which would smooth peaks and dips, are left out.", "A reflectance is a flat surface's at normal incidence, and the colour is that of its mirror reflection in daylight. They and ε are means over polarisations. The film is free-standing and has that mean ε, and the sunlight is AM1.5G. The sphere is far smaller than the wavelength, and a value for a range is a mean over photon energy. The dip is the lowest clear local minimum from 390 to 750 nm, and its place is only rough.", "The lowest plasmon is taken as the first energy at which ε₁ rises through zero with an ε₂ under 2, or under 5 if that zero is sharp. The strongest peak of energy loss can lie far higher. Over 8 eV ε₁ often grazes zero, so the plasmon can be many eV wide, and another zero could have counted. Its energy hasn't been tested against measurement."], "values": {"unscreened_plasma_energy_of_free_electrons_eV": 4.63, "least_unscreened_plasma_energy_over_polarisations_eV": 2.72, "polarisation_of_plasmon_and_onset": "across c", "lowest_plasmon_eV": 13.77, "interband_onset_eV": null, "reflectance_percent": {"450 nm": 41, "550 nm": 53, "633 nm": 55, "650 nm": 55}, "permittivity_at_633_nm": {"ε1": -1.0, "ε2": 12}, "dip_in_reflectance": {"wavelength_nm": 410, "reflectance_percent": 33}, "interband_ε2": {"0.5 eV": 24, "0.75 eV": 27, "1 eV": 21, "1.25 eV": 15, "1.5 eV": 23, "2 eV": 12, "3 eV": 7.6, "5 eV": 7.1}, "plasmonic_quality_−ε1/ε2_at_633_nm": 0.08, "colour_CIELAB": {"L*": 78, "a*": -4, "b*": 12, "C*": 13}, "sunlight_absorbed_by_an_opaque_piece_percent": 46, "daylight_through_a_10_nm_film_percent": 33, "width_of_hyperbolic_range_eV": 0.0, "absorption_of_a_small_sphere_in_water_um2_per_um3": {"400 to 700 nm": 22, "700 to 1350 nm": 6.1}, "mean_interband_ε2_from_800_to_2500_nm": 22}, "structure": {"cell": {"a": 4.25, "c": 28.352}, "sites": [["Sr", "3a", 0, 0, 0], ["Ir", "3b", 0, 0, 0.5], ["Pd", "6c", 0, 0, 0.2304], ["Ga", "6c", 0, 0, 0.1355], ["Ga", "6c", 0, 0, 0.4072]], "relaxed_in": "r²SCAN", "starting_structure": "a calculated one from the Alexandria database"}, "ground_state": {"method": "r²SCAN", "program": "dft", "energy_above_hull_meV_per_atom": 100, "magnetic_order": "none"}, "notes_on_the_results": {"notes": ["The free electrons' plasma energy is 4.63 eV (5.3 across c and 2.7 along c). The plasmon is given for light polarised across c, where the crystal conducts best. That polarisation's ε₁ first rises through zero at 1.32 eV, but with an ε₂ of 22 that is too damped to count as a plasmon. The lowest zero that is sharp, or has little loss, is the plasmon at 13.77 eV.", "Up to 8 eV, the mean ε₂ of the transitions between bands has local peaks of 27 at 0.7 eV, 23 at 1.5 eV and 10 at 3.4 eV. For light polarised across c, the ε₂ of the transitions between bands is already over 1 at 0.3 eV, the lowest energy that is looked at, so no onset is given. A clear window, in which it stays under 1 just above the plasmon, is looked for only where the plasmon lies under 5 eV.", "At 633 nm, by axis, ε is −8.3 + 14i across c and 14 + 9.8i along c. Depending on the polarisation, it reflects 63% across c and 39% along c, a contrast of 24 points.", "Between 0.5 and 5 eV, a small sphere of it in water absorbs with its most prominent peak at 2.79 eV, where its cross-section for each volume is 33 μm² per μm³ and ε is −0.99 + 6.7i for the polarisation that absorbs most. By 5 eV that cross-section has risen further, to 56. The sphere's plasmon needs ε₁ near −3.5 and a small ε₂.", "From 1.43 eV to 2.86 eV, ε₁ is negative for one polarisation and positive for another, and that is the widest of several such stretches. But to count as hyperbolic it has to be larger in size than ε₂ in both, and no such range is 0.05 eV wide. Within that stretch it comes nearest at 1.84 eV, where ε is −10 + 16i across c and 11 + 7.7i along c."]}, "run_times": {"this_property": ["r²SCAN single point with independent-particle optics (8 atoms, 400 k-points, 123 bands, k·p interpolation between the k-points): 67 s on 4 vCPUs (AMD EPYC)."]}}